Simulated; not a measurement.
{"formula": "Pd2PtAl3", "space_group": "P4/mmm", "property": "optical response and colour of a metal", "method": {"name": "r²SCAN", "program": "dft", "known_error": "In our tests on 21 metals, its reflectance near 633 nm missed the measured one by 4 percentage points in the median, but by 19 to 28 in copper, TiN and AuAl₂, and in an earlier test by 38 in VN."}, "notes": ["The spectrum is that of independent particles, without local fields or spin–orbit coupling. The free electrons' damping isn't calculated, but taken as 0.1 eV. The transitions between bands are smeared by 0.1 eV, and their lifetimes, which would smooth peaks and dips, are left out.", "A reflectance is a flat surface's at normal incidence, and the colour is that of its mirror reflection in daylight. They and ε are means over polarisations. The film is free-standing and has that mean ε, and the sunlight is AM1.5G. The sphere is far smaller than the wavelength, and a value for a range is a mean over photon energy. The dip is the lowest clear local minimum from 390 to 750 nm, and its place is only rough.", "The lowest plasmon is taken as the first energy at which ε₁ rises through zero with an ε₂ under 2, or under 5 if that zero is sharp. The strongest peak of energy loss can lie far higher. Over 8 eV ε₁ often grazes zero, so the plasmon can be many eV wide, and another zero could have counted. Its energy hasn't been tested against measurement."], "values": {"unscreened_plasma_energy_of_free_electrons_eV": 7.55, "least_unscreened_plasma_energy_over_polarisations_eV": 6.91, "polarisation_of_plasmon_and_onset": "across c", "lowest_plasmon_eV": 19.08, "interband_onset_eV": null, "reflectance_percent": {"450 nm": 35, "550 nm": 30, "633 nm": 80, "650 nm": 84}, "permittivity_at_633_nm": {"ε1": -6.3, "ε2": 2.2}, "dip_in_reflectance": {"wavelength_nm": 520, "reflectance_percent": 24}, "interband_ε2": {"0.5 eV": 36, "0.75 eV": 8.6, "1 eV": 3.7, "1.25 eV": 2.0, "1.5 eV": 1.4, "2 eV": 1.6, "3 eV": 9.7, "5 eV": 5.5}, "plasmonic_quality_−ε1/ε2_at_633_nm": 2.9, "colour_CIELAB": {"L*": 70, "a*": 34, "b*": 9, "C*": 36}, "sunlight_absorbed_by_an_opaque_piece_percent": 27, "daylight_through_a_10_nm_film_percent": 67, "width_of_hyperbolic_range_eV": 0.0, "absorption_of_a_small_sphere_in_water_um2_per_um3": {"400 to 700 nm": 31, "700 to 1350 nm": 1.5}, "mean_interband_ε2_from_800_to_2500_nm": 6.9}, "structure": {"cell": {"a": 3.061, "c": 9.145}, "sites": [["Pd", "2g", 0, 0, 0.333], ["Pt", "1a", 0, 0, 0], ["Al", "1d", 0.5, 0.5, 0.5], ["Al", "2h", 0.5, 0.5, 0.1671]], "relaxed_in": "r²SCAN", "starting_structure": "a calculated one from the Alexandria database"}, "ground_state": {"method": "r²SCAN", "program": "dft", "energy_above_hull_meV_per_atom": 71, "magnetic_order": "none"}, "notes_on_the_results": {"notes": ["The free electrons' plasma energy is 7.55 eV (7.9 across c and 6.9 along c). The plasmon is given for light polarised across c, where the crystal conducts best. That polarisation's ε₁ first rises through zero at 2.31 eV, but with an ε₂ of 3.9 that is too damped to count as a plasmon. With such a loss a zero counts only if its width is under a fifth of its energy, and this one's width is 0.51 eV. The lowest zero that is sharp, or has little loss, is the plasmon at 19.08 eV. By axis, the lowest plasmons are: none under 8 eV (a zero at 2.31 eV is too damped) across c and 2.24 eV along c.", "Up to 8 eV, the mean ε₂ of the transitions between bands has a local peak of 10 at 3.3 eV. For light polarised across c, the ε₂ of the transitions between bands is already over 1 at 0.3 eV, the lowest energy that is looked at, so no onset is given. A clear window, in which it stays under 1 just above the plasmon, is looked for only where the plasmon lies under 5 eV.", "Between 0.5 and 5 eV, a small sphere of it in water absorbs with its most prominent peak at 2.07 eV, where its cross-section for each volume is 81 μm² per μm³ and ε is −3.1 + 2.4i for the polarisation that absorbs most. The sphere's plasmon needs ε₁ near −3.5 and a small ε₂.", "From 3.49 eV to 3.74 eV, ε₁ is negative for one polarisation and positive for another, and that is the widest of several such stretches. But to count as hyperbolic it has to be larger in size than ε₂ in both, and no such range is 0.05 eV wide. Within that stretch it comes nearest at 3.68 eV, where ε is −0.30 + 9.3i across c and 0.32 + 9.7i along c."]}, "run_times": {"this_property": ["r²SCAN single point with independent-particle optics (6 atoms, 726 k-points, 363-point k-mesh for the optics, 75 bands, k·p interpolation between the k-points): 24 s on 4 vCPUs (AMD EPYC)."]}}